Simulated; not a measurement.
{"formula": "PdPtZn4", "space_group": "C2/m", "property": "electric field gradients and quadrupole couplings", "method": {"name": "r²SCAN", "program": "our DFT code", "known_error": "These runs use's own PAW data, which differ from the ground state's."}, "notes": ["The gradients are for atoms at rest. Vzz is the tensor's principal value of largest size. A coupling is the size of eQVzz/h, for the isotope's tabulated quadrupole moment Q (Stone, IAEA, INDC(NDS)-0833, 2021). A site's number counts its element's sites in the structure's order.", "Spin–orbit coupling is left out, which can move the gradients at and beside Pt. In our tests it moved some heavy elements' by next to nothing, and Bi's in Bi₂Se₃ by over half.", "We haven't compared a gradient at Pt with measurement, so the known error doesn't cover it."], "caution": "Some of these results are doubtful; see the notes after them.", "structure": {"cell": {"a": 8.603, "b": 3.695, "c": 5.598, "beta": 108.95}, "sites": [["Pd", "2a", 0, 0, 0], ["Pt", "2c", 0, 0, 0.5], ["Zn", "4i", 0.3341, 0, 0.6668], ["Zn", "4i", 0.3364, 0, 0.1683]], "relaxed_in": "r²SCAN", "starting_structure": "a calculated one from the Alexandria database"}, "values": {"sites": {"Pd": {"Vzz_1e21_V_per_m2": -4.59, "asymmetry": 0.61, "isotope": "105Pd", "quadrupole_coupling_size_MHz": 73.3, "highest_NQR_line_MHz": 20.7}, "Pt": {"Vzz_1e21_V_per_m2": 11.1, "asymmetry": 0.52, "Vzz_axis": "along b"}, "Zn1": {"Vzz_1e21_V_per_m2": 2.87, "asymmetry": 0.61, "isotope": "67Zn", "quadrupole_coupling_size_MHz": 8.45, "highest_NQR_line_MHz": 2.39}, "Zn2": {"Vzz_1e21_V_per_m2": 2.25, "asymmetry": 0.01, "isotope": "67Zn", "quadrupole_coupling_size_MHz": 6.64, "highest_NQR_line_MHz": 1.99}}}, "ground_state": {"method": "r²SCAN", "program": "our DFT code", "energy_above_hull_meV_per_atom": 46, "magnetic_order": "none"}, "notes_on_the_results": {"notes": ["By Löwdin's projections in our DFT code, Pt's d orbitals hold 9.35 electrons, and dxy + dx²−y² − (dxz + dyz)/2 − dz² is −0.04, with z along the axis of Vzz. These counts move charge from anions to cations, so they compare only between sites with like neighbours, and to about 0.03 electron. A positive imbalance makes Vzz more positive, but uneven p orbitals, which aren't counted, often outweigh it.", "The gradient at Pd and Pt is what is left of large parts that cancel. In our repeats of gradients over 0.3 × 10²¹ V/m² that passed our other checks, our DFT code's and VASP's sizes differed by over a quarter at 3 of 36 sites of Pd.", "At Pd, Zn1 and Zn2, a coarser mesh of k-points may change the gradient by up to a quarter, or by 0.04 × 10²¹ V/m² where it is small."]}, "run_times": {"this_property": ["Our DFT code, r²SCAN single point with electric field gradients (6 atoms, 4,500 k-points): 2.2 min on 4 vCPUs (Intel Xeon).", "Our DFT code, r²SCAN single point with electric field gradients on a coarser k-mesh as a check (6 atoms, 2,304 k-points): 67 s on 4 vCPUs (Intel Xeon).", "Our DFT code, r²SCAN single point (6 atoms, 972 k-points): 37 s on 4 vCPUs (AMD EPYC).", "Together these used 16 vCPU-minutes."]}}